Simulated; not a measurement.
{"formula": "K2Li2TeSe", "space_group": "P4mm", "property": "relaxed structure and formation energy", "method": {"name": "r²SCAN+rVV10", "program": "dft"}, "notes": ["A learned potential took the relaxation's first steps, and DFT finished it. No distortion of lower symmetry was looked for, except any that an order of spins or orbitals brings, so the crystal may be unstable against one.", "The values with spin–orbit coupling rest on a further run, with no atom moved. All the others leave it out.", "The hull is built from a list of measured and predicted phases of these elements, in the same method. Most of those were relaxed by a learned potential and then loosely by DFT, which in a few left the potential's cell as it was.", "A label such as K1 counts that element's sites, in the structure's order.", "The formation energy is relative to bcc K, bcc Li, trigonal Te and trigonal Se.", "Our list of phases has no other structure of this formula, so none was compared.", "The gap in r²SCAN+rVV10 is typically 20 to 30% too narrow, by our tests.", "With spin–orbit coupling a gap in r²SCAN+rVV10 is usually too narrow, so it needn't be nearer the real one than the gap without."], "structure": {"cell": {"a": 4.635, "c": 7.448}, "sites": [["K", "1a", 0, 0, 0], ["K", "1b", 0.5, 0.5, 0.32], ["Li", "2c", 0.5, 0, 0.6828], ["Te", "1a", 0, 0, 0.4715], ["Se", "1b", 0.5, 0.5, 0.866]], "relaxed_in": "r²SCAN+rVV10", "before_relaxation": {"source": "a calculated one from the Open Quantum Materials Database", "space_group": "P4mm", "cell": {"a": 4.632, "c": 7.467}, "sites": [["K", "1a", 0, 0, 0], ["K", "1b", 0.5, 0.5, 0.3186], ["Li", "2c", 0.5, 0, 0.6828], ["Te", "1a", 0, 0, 0.4714], ["Se", "1b", 0.5, 0.5, 0.8664]]}}, "values": {"formation_energy_eV_per_atom": -1.323, "energy_above_hull_meV_per_atom": 15, "cohesive_energy_eV_per_atom": 3.04, "band_gap_eV": 3.0, "gap_is_direct": true, "least_direct_gap_eV": 3.0, "density_g_per_cm3": 3.1, "volume_Å3_per_atom": 26.67, "magnetic_order": "none", "formation_energy_with_spin_orbit_eV_per_atom": -1.319, "band_gap_with_spin_orbit_eV": 2.79, "least_direct_gap_with_spin_orbit_eV": 2.79, "dimensions_of_bonding": 3, "is_polar": true, "nearest_neighbours_Å": {"Li–Se": 2.69, "Li–Te": 2.8, "K–Li": 3.31, "K–Se": 3.38}, "neighbours": {"K1": "4 Li at 3.31 Å, 4 Se at 3.43 Å, 1 Te at 3.51 Å and 4 K at 4.05 Å [1 more Te at 3.94 Å]", "K2": "1 Se at 3.38 Å, 4 Te at 3.47 Å, 4 Li at 3.56 Å and 4 K at 4.05 Å [1 more Se at 4.07 Å]", "Li": "2 Se at 2.69 Å, 2 Te at 2.80 Å, 4 Li at 3.28 Å and 2 K at 3.31 Å [LiSe₂Te₂ tetrahedron, angles 107 to 119°]", "Te": "4 Li at 2.80 Å and 5 K (4 at 3.47 and 1 at 3.51 Å)", "Se": "4 Li at 2.69 Å and 5 K (1 at 3.38 and 4 at 3.43 Å)"}, "lowest_mixture_of_other_formulas": [{"formula": "KLiSe", "space_group": "P4/nmm", "share_of_atoms": 0.5, "formation_energy_eV_per_atom": -1.415, "structure_is_from": "the Materials Project"}, {"formula": "KLiTe", "space_group": "P4/nmm", "share_of_atoms": 0.5, "formation_energy_eV_per_atom": -1.26, "structure_is_from": "the Materials Project"}], "energy_above_that_mixture_meV_per_atom": 15}, "notes_on_the_results": {"notes": ["Through its 2 Te and 2 Se, Li shares edges with 4 Li, and corners with 4 Li (Li–Te/Se–Li 112 to 119°). That count leaves out K.", "No moments survive from a start with parallel spins.", "The band gap is direct, at Γ. The valence bands are as high at Z, to within 0.01 eV."], "on_the_method": {"known_error": "On compounds with a large volume per atom in our tests, it missed measured formation enthalpies by 0.06 eV per atom and volumes by 1.7% on average. Its competing phases and elements may have used any of our builds. Put on one zero, their energies agreed within 0.13 meV per atom in nine of ten, but about one magnetic run in fifty ended in another state."}}, "run_times": {"relaxation_and_ground_state": ["The learned potential PET-MAD, first guess at the structure, which DFT may not use (6 atoms): 13 s on 4 vCPUs (AMD EPYC).", "r²SCAN+rVV10 single point, 3 runs (6 atoms): from 4 s (36 k-points) to 15 s (256 k-points) on 4 vCPUs (Intel Xeon), summing to 28 s.", "r²SCAN+rVV10 relaxation (6 atoms, 75 k-points, 5 steps): 15 s on 4 vCPUs (Intel Xeon).", "r²SCAN+rVV10 single point with band energies, 2 runs (6 atoms, 75 k-points): 7 s (bands at 11 k-points) and 16 s (bands at 63 k-points) on 4 vCPUs (Intel Xeon).", "r²SCAN+rVV10+SOC single point with band energies (6 atoms, 36 k-points, bands at 11 k-points): 14 s on 4 vCPUs (Intel Xeon).", "r²SCAN+rVV10+SOC single point with band energies (6 atoms, 36 k-points, with a search for the band edges over many further k-points): 3 s on 16 vCPUs (AMD EPYC).", "Together these used 7.0 vCPU-minutes."]}}